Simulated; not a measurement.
{"formula": "TaRuAs", "space_group": "Pnma", "property": "optical response and colour of a metal", "method": {"name": "r²SCAN", "program": "dft", "known_error": "In our tests on 21 metals, its reflectance near 633 nm missed the measured one by 4 percentage points in the median, but by 19 to 28 in copper, TiN and AuAl₂, and in an earlier test by 38 in VN."}, "notes": ["The spectrum is that of independent particles, without local fields or spin–orbit coupling. The free electrons' damping isn't calculated, but taken as 0.1 eV. The transitions between bands are smeared by 0.1 eV, and their lifetimes, which would smooth peaks and dips, are left out.", "A reflectance is a flat surface's at normal incidence, and the colour is that of its mirror reflection in daylight. They and ε are means over polarisations. The film is free-standing and has that mean ε, and the sunlight is AM1.5G. The sphere is far smaller than the wavelength, and a value for a range is a mean over photon energy.", "The lowest plasmon is taken as the first energy at which ε₁ rises through zero with an ε₂ under 2, or under 5 if that zero is sharp. The strongest peak of energy loss can lie far higher. Over 8 eV ε₁ often grazes zero, so the plasmon can be many eV wide, and another zero could have counted. Its energy hasn't been tested against measurement."], "values": {"unscreened_plasma_energy_of_free_electrons_eV": 1.98, "least_unscreened_plasma_energy_over_polarisations_eV": 1.58, "polarisation_of_plasmon_and_onset": "along a", "lowest_plasmon_eV": 23.06, "interband_onset_eV": null, "reflectance_percent": {"450 nm": 52, "550 nm": 55, "633 nm": 55, "650 nm": 55}, "permittivity_at_633_nm": {"ε1": 8.8, "ε2": 28}, "interband_ε2": {"0.5 eV": 32, "0.75 eV": 33, "1 eV": 33, "1.25 eV": 36, "1.5 eV": 36, "2 eV": 28, "3 eV": 22, "5 eV": 9.9}, "colour_CIELAB": {"L*": 79, "a*": -1, "b*": 2, "C*": 3}, "sunlight_absorbed_by_an_opaque_piece_percent": 44, "daylight_through_a_10_nm_film_percent": 16, "width_of_hyperbolic_range_eV": 0.0, "absorption_of_a_small_sphere_in_water_um2_per_um3": {"400 to 700 nm": 9.9, "700 to 1350 nm": 3.0}, "mean_interband_ε2_from_800_to_2500_nm": 34}, "structure": {"cell": {"a": 6.411, "b": 3.867, "c": 7.341}, "sites": [["Ta", "4c", 0.0247, 0.25, 0.1765], ["Ru", "4c", 0.1443, 0.25, 0.5631], ["As", "4c", 0.2629, 0.25, 0.8768]], "relaxed_in": "r²SCAN", "starting_structure": "a calculated one, made by putting other elements into a structure from the Materials Project or the Crystallography Open Database and relaxing it with the learned potential PET-OMat"}, "ground_state": {"method": "r²SCAN", "program": "dft", "energy_above_hull_meV_per_atom": 84, "magnetic_order": "none"}, "notes_on_the_results": {"notes": ["The free electrons' plasma energy is 1.98 eV (2.2 along a, 2.1 along b and 1.6 along c). The plasmon is given for light polarised along a, where the crystal conducts best. That polarisation's ε₁ first rises through zero at 0.30 eV, but with an ε₂ of 37 that is too damped to count as a plasmon. The lowest zero that is sharp, or has little loss, is the plasmon at 23.06 eV.", "Up to 8 eV, the mean ε₂ of the transitions between bands has a local peak of 36 at 1.4 eV. For light polarised along a, the ε₂ of the transitions between bands is already over 1 at 0.3 eV, the lowest energy that is looked at, so no onset is given. A clear window, in which it stays under 1 just above the plasmon, is looked for only where the plasmon lies under 5 eV.", "At 633 nm, depending on the polarisation, it reflects 49% along a, 58% along b and 58% along c, a contrast of 9 points.", "The absorption of a small sphere of it in water has no strong, clear peak between 0.5 and 5 eV, but rises to 48 μm² per μm³ by 5 eV. The sphere's plasmon needs ε₁ near −3.5 and a small ε₂.", "From 3.07 eV to 6.46 eV, ε₁ is negative for one polarisation and positive for another, and that is the widest of several such stretches. But to count as hyperbolic it has to be larger in size than ε₂ in both, and no such range is 0.05 eV wide. Within that stretch it comes nearest at 4.64 eV, where ε is −1.0 + 13i along a, 3.1 + 12i along b and −3.6 + 11i along c.", "The remaining notes are on the crystal's structure and ground state.", "The crystal lies 84 meV per atom above another structure of this formula, one built by analogy with a form of TaRuSb, in space group F-43m."]}, "run_times": {"this_property": ["r²SCAN single point with independent-particle optics (12 atoms, 320 k-points, 160-point k-mesh for the optics, 186 bands, k·p interpolation between the k-points): 2.3 min on 4 vCPUs (Intel Xeon)."]}}